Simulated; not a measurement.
{"formula": "Sb2Se3", "space_group": "Pnma", "property": "sound speeds, the Debye temperature, and rough estimates of the thermal conductivity", "method": {"name": "Christoffel's equation for sound, starting from the crystal as relaxed in MS2", "program": "VASP 6.6.1", "in_general": "The elastic constants, from strained cells in the ground state's own method, give the speeds and the Debye temperature. Cahill's model gives the conductivity of a glass, and Slack's formula a rough one for the crystal, with no scattering calculated and the anharmonicity guessed from Poisson's ratio. In our test on 51 measured crystals, with r²SCAN's elastic constants, Slack's was typically off by a factor of 2.6, either way. The ground state's own program gives the stresses. Our own scripts fit the elastic constants to them, and apply the published formulas."}, "structure": {"cell": {"a": 12.121, "b": 3.985, "c": 11.565}, "sites": [["Sb", "4c", 0.0333, 0.25, 0.1725], ["Sb", "4c", 0.3547, 0.25, 0.9653], ["Se", "4c", 0.0499, 0.25, 0.6296], ["Se", "4c", 0.2104, 0.25, 0.3089], ["Se", "4c", 0.3702, 0.25, 0.5531]], "relaxed_in": "MS2", "starting_structure": "a measured one from the Crystallography Open Database"}, "values": {"longitudinal_sound_speed_of_a_polycrystal_in_km/s": null, "shear_sound_speed_of_a_polycrystal_in_km/s": null, "Debye_mean_of_the_sound_speeds_in_km/s": null, "highest_sound_speed_in_any_direction_in_km/s": null, "lowest_sound_speed_in_any_direction_in_km/s": null, "acoustic_impedance_of_a_polycrystal_in_MRayl": null, "Debye_temperature_from_the_elastic_constants_in_K": null, "least_lattice_thermal_conductivity_at_300_K_by_Cahill's_model_in_W/(m_K)": null, "lattice_thermal_conductivity_at_300_K_by_Slack's_formula_in_W/(m_K)": null}, "notes_on_the_results": {"notes": ["Sound, from the elastic constants by VASP's MS2: not settled. Two cells with opposite strains lie on average 0.12 meV per atom lower than they would if their stress were linear in the strain, so the stresses give no reliable elastic constants. That happens where the atoms are about to shift off their places, and any strain of that kind tips them."]}, "run_times": {"this_calculation": ["The learned potential PET-OMat, finite-difference Hessian to precondition DFT's relaxation, 7 runs (20 atoms): 9 to 11 s each on 4 vCPUs (Intel Xeon), summing to 73 s.", "VASP, MS2 relaxation in a fixed cell for the elastic constants, 7 runs (20 atoms, 32 k-points): from 21 min (5 steps) to 45 min (12 steps) on 16 vCPUs, summing to 3.9 h.", "Together these used 62 vCPU-hours."]}}